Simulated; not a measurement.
{"formula": "V3O7", "space_group": "Pmmn", "property": "refractive index and optical absorption", "method": {"name": "r²SCAN+U+rVV10 by independent particles, moved to HSE06's gap, without excitons, local fields, phonons or spin–orbit coupling", "program": "dft", "known_error": "We have no test on magnets, and in our tests on 54 other crystals with direct gaps over 1.2 eV, it missed the refractive index measured below the gap by 3% on average."}, "notes": ["HSE06 can hold up moments and open a false gap in a compound that is really a metal, as many with one d electron or a mixed valence are.", "The onsets share the error of HSE06's gap. In our tests on seven magnetic oxides of Ti or V, HSE06's gap was 0.9 to 2.2 eV wider than the measured one.", "The remaining notes are on the crystal's structure and ground state.", "r²SCAN+U+rVV10 can choose the wrong magnetic order, or give one to a crystal that really has none.", "A U can give moments to a compound with one d electron that really has none, as it does the metal SrVO₃, and VO₂, whose ions really pair."], "caution": "Some of these results are doubtful; see the notes after them.", "values": {"refractive_index_at_long_wavelengths": 2.24, "electronic_permittivity": 5.04, "refractive_index_at_589_nm": 2.47, "refractive_index_at_589_nm_by_polarisation": {"along a": 2.71, "along b": 2.23, "along c": 2.43}, "birefringence_at_long_wavelengths": 0.277, "birefringence_at_589_nm": 0.482, "abbe_number": null, "onset_of_direct_absorption_at_1_per_μm_eV": 2.43, "onset_above_band_gap_eV": 0.24, "onset_of_direct_absorption_at_10_per_μm_eV": 2.43, "direct_absorption_at_589_nm_per_μm": 0, "efficiency_of_an_ideal_solar_cell_0.5_μm_thick_by_direct_absorption_percent": 10.3}, "structure": {"origin_choice": 2, "cell": {"a": 5.393, "b": 10.659, "c": 4.196}, "sites": [["V", "2a", 0.25, 0.25, 0.119], ["V", "4e", 0.25, 0.5234, 0.8878], ["O", "2a", 0.25, 0.25, 0.4976], ["O", "4e", 0.25, 0.5294, 0.5128], ["O", "8g", 0.0206, 0.1144, 0.9988]], "relaxed_in": "r²SCAN+U+rVV10 (U = 1 eV on V)", "starting_structure": "a calculated one from the Materials Project"}, "ground_state": {"method": "r²SCAN+U+rVV10", "program": "dft", "energy_above_hull_meV_per_atom": 43, "magnetic_order": "ferromagnetic", "kind_of_order_is_decided_in_this_method": false}, "notes_on_the_results": {"notes": ["Every transition is moved up by 1.28 eV, which makes the least direct gap 2.43 eV, as in HSE06. The band gap in HSE06 is 2.19 eV, and without a phonon or the flip of a spin nothing is absorbed between the two.", "The transition across r²SCAN+U+rVV10's least direct gap, at Γ, is forbidden or nearly so: its Kane energy 2|p|²/m is under 0.01 eV. The first transition at that point whose mean Kane energy is 1 eV or more lies 2.34 eV higher. But absorption is strong just above that gap, so the transition across the least direct gap doesn't describe the edge.", "Up to 9 eV, the mean ε₂, smoothed by 0.1 eV, has peaks of 3.7 at 5.0 eV, 7.0 at 5.8 eV and 9.2 at 8.5 eV.", "The mean index doesn't rise from 656 nm to 486, where it is 2.39 and 1.54, so it has no Abbe number.", "Sunlight (AM1.5G) offers 10.8 mA/cm² above the band gap of 2.19 eV, of which a film 500 nm thick on a mirror, with no reflection at its front, absorbs 6.0 by direct transitions. With only the radiative loss of a perfect absorber with that gap, a film's efficiency would be 10.3%. That is as uncertain as the absorption near the edge.", "The shift exceeds the gap that it corrects, so the strength of the absorption near the edge is uncertain. Where that absorption is strong, the index is uncertain too, even at long wavelengths. In a magnet one shift for all transitions is crude, and those within an ion's own shell, which colour many such crystals, are missing.", "The remaining notes are on the crystal's structure and ground state.", "The crystal's relaxation began in space group Pnma with 40 atoms in the primitive cell, and ended within 0.03 Å of the higher symmetry of space group Pmmn.", "Another structure of this formula, one from the Materials Project in space group C2/c, lies 36 meV per atom below the crystal.", "The magnetic order is undecided, since the lowest states are too close to rank with confidence."]}, "run_times": {"this_property": ["HSE06 single point with band energies (20 atoms, 40 k-points, bands at 6 k-points, spin-polarised): 47 s on 16 vCPUs (AMD EPYC).", "r²SCAN+U+rVV10 single point with independent-particle optics (20 atoms, 168 k-points, 84-point k-mesh for the optics, 167 bands, k·p interpolation between the k-points, spin-polarised): 52 s on 16 vCPUs (AMD EPYC).", "r²SCAN+U+rVV10 single point with independent-particle optics (20 atoms, 168 k-points, 1 k-point for the optics, 56 empty bands, spin-polarised): 38 s on 16 vCPUs (AMD EPYC).", "Together these used 37 vCPU-minutes."]}}